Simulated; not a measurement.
{"formula": "ErAuIn", "space_group": "P-62m", "property": "optical response and colour of a metal", "method": {"name": "r²SCAN", "program": "our DFT code", "known_error": "In our tests on 21 metals, its reflectance near 633 nm missed the measured one by 4 percentage points in the median, but by 19 to 28 in copper, TiN and AuAl₂, and in an earlier test by 38 in VN."}, "notes": ["The spectrum is that of independent particles, without local fields or spin–orbit coupling. The free electrons' damping isn't calculated, but taken as 0.1 eV. The transitions between bands are smeared by 0.1 eV, and their lifetimes, which would smooth peaks and dips, are left out.", "A reflectance is a flat surface's at normal incidence, and the colour is that of its mirror reflection in daylight. They and ε are means over polarisations. The film is free-standing and has that mean ε, and the sunlight is AM1.5G. The sphere is far smaller than the wavelength, and a value for a range is a mean over photon energy. The dip is the lowest clear local minimum from 390 to 750 nm, and its place is only rough.", "r²SCAN puts the filled d bands of Au too high, so any transitions from them begin too low, in a true metal by some tenths of an eV. The 4f electrons of Er are held in the core, so every transition from or to them is missing.", "The lowest plasmon is taken as the first energy at which ε₁ rises through zero with an ε₂ under 2, or under 5 if that zero is sharp. The strongest peak of energy loss can lie far higher. Over 8 eV ε₁ often grazes zero, so the plasmon can be many eV wide, and another zero could have counted. Its energy hasn't been tested against measurement.", "The remaining notes are on the crystal's structure and ground state.", "Er is calculated as trivalent, with its 4f electrons held in the core, so their moment and levels are left out. Its PAW file is pslibrary's, regenerated with an added f projector that was set by agreement with VASP.", "The ground state's values with spin–orbit coupling are our DFT code's without it, plus the changes that VASP finds in r²SCAN, since our DFT code can't add it with our PAW files that hold 4f electrons in the core."], "caution": "The crystal's structure or ground state is in some doubt; see the notes after the results.", "values": {"unscreened_plasma_energy_of_free_electrons_eV": 3.54, "least_unscreened_plasma_energy_over_polarisations_eV": 1.8, "polarisation_of_plasmon_and_onset": "along c", "lowest_plasmon_eV": 12.71, "interband_onset_eV": null, "reflectance_percent": {"450 nm": 47, "550 nm": 60, "633 nm": 57, "650 nm": 58}, "permittivity_at_633_nm": {"ε1": -0.44, "ε2": 20}, "dip_in_reflectance": {"wavelength_nm": 480, "reflectance_percent": 45}, "interband_ε2": {"0.5 eV": 11, "0.75 eV": 8.9, "1 eV": 27, "1.25 eV": 43, "1.5 eV": 40, "2 eV": 19, "3 eV": 17, "5 eV": 5.7}, "plasmonic_quality_−ε1/ε2_at_633_nm": 0.02, "colour_CIELAB": {"L*": 80, "a*": -3, "b*": 10, "C*": 10}, "sunlight_absorbed_by_an_opaque_piece_percent": 42, "daylight_through_a_10_nm_film_percent": 23, "width_of_hyperbolic_range_eV": 0.31, "absorption_of_a_small_sphere_in_water_um2_per_um3": {"400 to 700 nm": 15, "700 to 1350 nm": 3.4}, "mean_interband_ε2_from_800_to_2500_nm": 26}, "structure": {"cell": {"a": 7.702, "c": 3.885}, "sites": [["Er", "3f", 0.4027, 0, 0], ["Au", "1a", 0, 0, 0], ["Au", "2d", "1/3", "2/3", 0.5], ["In", "3g", 0.7365, 0, 0.5]], "relaxed_in": "r²SCAN", "starting_structure": "a measured one from the Crystallography Open Database"}, "ground_state": {"method": "r²SCAN", "program": "our DFT code", "energy_above_hull_meV_per_atom": 0, "magnetic_order_without_4f_moments": "none"}, "notes_on_the_results": {"notes": ["The free electrons' plasma energy is 3.54 eV (1.8 across c and 5.6 along c). The plasmon is given for light polarised along c, where the crystal conducts best. That polarisation's ε₁ first rises through zero at 0.88 eV, but with an ε₂ of 13 that is too damped to count as a plasmon. The lowest zero that is sharp, or has little loss, is the plasmon at 12.71 eV.", "Up to 8 eV, the mean ε₂ of the transitions between bands has local peaks of 44 at 1.3 eV and 18 at 3.1 eV. For light polarised along c, the ε₂ of the transitions between bands is already over 1 at 0.3 eV, the lowest energy that is looked at, so no onset is given. A clear window, in which it stays under 1 just above the plasmon, is looked for only where the plasmon lies under 5 eV.", "At 633 nm, by axis, ε is 3.6 + 23i across c and −8.5 + 13i along c. Depending on the polarisation, it reflects 53% across c and 63% along c, a contrast of 10 points.", "Between 0.5 and 5 eV, a small sphere of it in water absorbs with its most prominent peak at 2.44 eV, where its cross-section for each volume is 21 μm² per μm³ and ε is −0.99 + 7.8i for the polarisation that absorbs most. By 5 eV that cross-section has risen further, to 89. The sphere's plasmon needs ε₁ near −3.5 and a small ε₂.", "From 0.51 eV to 0.82 eV the crystal is hyperbolic: ε₁ is negative for one polarisation and positive for another, and in both larger in size than ε₂. The loss matters least at 0.72 eV, where ε is 32 + 12i across c and −31 + 11i along c. Its lower end is set by the positive ε₁, and just beyond it ε is 16 + 17i across c. Its upper end is set by the negative ε₁, and just beyond it ε is −9.3 + 10i along c.", "The remaining notes are on the crystal's structure and ground state.", "Learned potentials relaxed some other structures of this formula and put them higher, and DFT didn't calculate them, so one may still be lower."]}, "run_times": {"this_property": ["Our DFT code, r²SCAN single point with independent-particle optics (9 atoms, 396 k-points, 72 empty bands): 67 min on 4 vCPUs (AMD EPYC)."]}}